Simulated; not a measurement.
{"material": "amorphous Sb₂₃As₁₇P₉Se₅₁", "nominal_atomic_percent": {"As": 17.0, "P": 9.0, "Sb": 23.0, "Se": 51.0}, "how_its_cells_were_made": "A learned potential (a NEP) cooled 6 melts of about 100 atoms (starting temperature 1200 K) at 0.7 K/ps, under 0.3 GPa, and another, PET-MAD, annealed them. VASP, in r²SCAN+rVV10 without spin, then relaxed each glass's atoms and volume at 0 K. The melts were cooled under a load, which was chosen to bring six trial glasses near their measured densities. So fast a quench leaves more disorder than a real glass has, and the composition may really crystallise or unmix.", "cell": "Number 3 of 6. One cell's values scatter about the glass's.", "atoms_in_the_cell": {"As": 17, "P": 9, "Sb": 22, "Se": 50}, "structure": {"method": "A learned potential's quench, last relaxed in r²SCAN+rVV10 by our DFT code.", "cubic_cell_side_angstrom": 14.202, "positions_angstrom": {"As": [[3.14, 8.67, 7.69], [9.9, 5.29, 4.9], [6.47, 10.01, 0.45], [9.43, 8.38, 2.57], [8.07, 12.77, 7.5], [7.97, 0.36, 13.17], [6.06, 9.7, 7.37], [11.89, 9.06, 7.71], [13.64, 5.03, 11.03], [8.42, 10.42, 6.84], [3.18, 0.24, 4.73], [8.07, 5.18, 1.9], [0.98, 8.18, 8.81], [12.32, 3.07, 10.11], [12.67, 5.07, 13.27], [10.39, 6.09, 2.61], [13.77, 6.93, 0.4]], "P": [[8.54, 1.08, 5.43], [12.0, 6.27, 5.65], [4.91, 0.35, 11.92], [12.85, 6.89, 3.75], [1.61, 13.26, 3.41], [9.91, 13.82, 6.45], [11.02, 8.26, 5.63], [9.06, 7.23, 5.94], [7.84, 8.06, 4.31]], "Sb": [[7.58, 3.5, 9.89], [2.71, 0.96, 8.81], [1.21, 9.98, 1.6], [3.75, 1.21, 0.93], [7.18, 8.12, 9.28], [4.96, 3.71, 12.2], [4.14, 8.09, 4.03], [12.63, 12.9, 8.89], [8.1, 12.98, 2.23], [11.54, 13.4, 4.24], [1.71, 4.58, 8.68], [4.42, 10.15, 10.91], [11.78, 14.04, 12.44], [5.45, 3.03, 6.69], [1.08, 11.7, 5.46], [0.06, 1.95, 4.91], [5.01, 6.36, 0.7], [1.09, 4.77, 1.25], [11.96, 11.32, 0.56], [11.11, 2.88, 2.51], [9.84, 6.58, 11.06], [13.33, 9.59, 11.84]], "Se": [[13.23, 10.68, 2.8], [11.01, 12.11, 10.81], [4.18, 7.81, 9.72], [8.2, 2.7, 6.95], [6.84, 9.42, 11.5], [5.19, 11.45, 8.77], [7.19, 5.13, 11.98], [13.43, 3.06, 14.15], [10.83, 0.32, 1.97], [2.3, 2.9, 10.57], [0.87, 7.79, 12.81], [14.19, 11.6, 13.32], [9.3, 9.77, 8.97], [1.08, 10.34, 9.88], [6.94, 13.58, 5.5], [0.22, 14.07, 6.48], [8.52, 2.94, 2.55], [4.97, 0.8, 3.19], [12.35, 6.87, 10.22], [6.93, 13.78, 11.12], [2.65, 12.24, 1.78], [7.97, 8.07, 0.64], [5.55, 3.0, 0.48], [0.13, 0.5, 2.58], [4.99, 13.43, 13.91], [3.65, 12.29, 5.69], [14.04, 4.91, 3.52], [9.69, 4.84, 9.16], [11.75, 11.35, 6.92], [9.84, 1.52, 12.12], [3.27, 13.45, 10.87], [5.24, 1.04, 8.37], [3.42, 6.78, 6.24], [8.77, 12.39, 13.91], [11.45, 8.99, 13.87], [11.65, 2.18, 5.02], [6.76, 6.11, 3.78], [9.84, 11.54, 3.51], [13.54, 1.08, 10.91], [10.98, 0.66, 8.11], [2.58, 3.16, 6.75], [4.29, 8.9, 0.67], [1.7, 9.07, 4.02], [13.55, 3.48, 8.09], [5.76, 4.83, 8.53], [6.36, 11.01, 2.59], [3.39, 5.66, 12.93], [10.3, 5.02, 13.11], [14.09, 8.52, 6.73], [3.32, 5.94, 2.68]]}}, "density": {"method": "The volume that VASP's r²SCAN+rVV10 gave after the learned potential's quench.", "known_error": "It was about 4% under the measured density in 32 chalcogenide glasses and films.", "g_per_cm3": 4.74}, "thermal_conductivity": {"method": "Calculated by the harmonic theory of Allen and Feldman, in r²SCAN+rVV10 without spin, by our plane-wave PAW DFT code. That relaxed the cell's atoms again at its volume, to 0.003 eV/Å, and found its force constants by perturbation theory, at 300 eV and Γ. They were interpolated to 4×4×4 wavevectors. The long-ranged forces of the Born charges are left out in this cell, where the filled and empty levels at that k-point, which may be a defect's, lie within 0.5 eV, and the levels there are smeared by 0.05 eV. A mode's diffusivity sums its couplings to the others by the heat flux, and we gave that sum's delta function a Gaussian's standard deviation of 0.38 meV, which is four spacings of the lower half of the modes. The modes have Bose–Einstein statistics, and the structure is frozen at every temperature. Anharmonicity, the long free paths of sound waves, any electrons' heat and a film's interfaces are left out.", "known_error": "It usually reads low, and it failed its check on changes. For about 35 chalcogenide glasses and films at room temperature, it gave a median of about 0.75 of the measured value, and 0.6 to 1.15 for eight in ten. Most bulk selenides read about 0.7, as did Ge₂Sb₂Te₅, the best-measured film, while one laboratory's films and two Te-rich glasses mostly read high. It followed the changes among bulk Ge–Ga–Se glasses, but among like tellurides it did worse than assuming none. Other temperatures are unchecked, and many such glasses soften or crystallise below 600 K.", "at_300_k_w_per_m_k": 0.148, "along_x_y_and_z_at_300_k_w_per_m_k": [0.173, 0.139, 0.133], "by_temperature_w_per_m_k": {"100 K": 0.135, "150 K": 0.143, "200 K": 0.146, "250 K": 0.148, "300 K": 0.148, "400 K": 0.149, "500 K": 0.15, "600 K": 0.15}}, "run_times": ["r²SCAN+rVV10 relaxation, perturbation theory and Allen–Feldman sums in our DFT code (98 atoms): 766 s on 16 vCPUs (AMD EPYC)."]}